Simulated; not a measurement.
{"material": "amorphous Si₇₉Al₂₁ oxynitride with 32% N", "nominal_atomic_percent": {"Al": 7.97, "N": 19.85, "O": 42.18, "Si": 30.0}, "how_its_cells_were_made": "The learned potential PET-MAD-S 1.6 cooled 6 melts of about 100 atoms (starting temperature 4000 to 4300 K) at 87 to 95 K/ps, with its pressure corrected to DFT's, to 45% of their starting temperature, and then to 300 K in a few ps. VASP, in r²SCAN+rVV10 without spin, then relaxed each glass's atoms and volume at 0 K. Springs kept the hot anions from pairing. So fast a quench leaves more disorder than a real glass has, and the composition may really crystallise or unmix.", "cell": "Number 1 of 6. One cell's values scatter about the glass's.", "atoms_in_the_cell": {"Al": 8, "N": 20, "O": 42, "Si": 30}, "structure": {"method": "A learned potential's quench, last relaxed in r²SCAN+rVV10 by our DFT code.", "cubic_cell_side_angstrom": 10.61, "positions_angstrom": {"Al": [[8.13, 8.31, 5.01], [2.86, 6.05, 7.36], [9.68, 1.51, 2.68], [0.23, 0.85, 5.45], [4.17, 8.7, 2.79], [3.73, 1.33, 2.62], [8.47, 7.18, 9.35], [7.04, 2.44, 2.52]], "N": [[3.6, 7.55, 4.14], [9.73, 8.51, 8.73], [2.92, 9.24, 6.28], [6.87, 1.21, 6.15], [7.06, 3.31, 4.18], [7.64, 7.16, 0.47], [5.5, 1.36, 8.69], [0.85, 5.09, 2.04], [1.18, 9.7, 10.22], [3.07, 0.72, 1.0], [6.67, 4.47, 1.77], [7.0, 7.38, 8.17], [3.74, 9.75, 9.22], [2.36, 2.63, 2.67], [0.28, 1.26, 1.24], [6.41, 9.72, 10.32], [8.84, 5.59, 8.32], [8.58, 3.59, 6.52], [8.47, 5.66, 3.02], [10.49, 0.45, 7.25]], "O": [[1.88, 6.72, 6.11], [6.73, 5.37, 6.33], [2.35, 3.17, 0.18], [1.9, 0.9, 5.13], [6.58, 9.13, 5.05], [3.88, 10.47, 3.77], [5.19, 3.37, 10.43], [9.73, 2.8, 8.73], [5.22, 3.25, 6.77], [8.44, 9.59, 6.52], [10.35, 0.17, 3.87], [7.25, 1.65, 0.14], [7.22, 3.46, 8.83], [9.25, 5.13, 0.57], [2.71, 4.63, 8.3], [9.11, 8.52, 3.65], [1.87, 7.86, 8.48], [9.06, 10.11, 0.53], [0.37, 9.17, 1.96], [5.83, 9.76, 7.51], [9.52, 3.24, 2.58], [5.2, 2.41, 2.26], [1.05, 8.62, 4.45], [0.7, 4.67, 9.77], [0.36, 7.05, 10.56], [4.12, 7.41, 7.84], [4.16, 5.51, 6.08], [9.42, 2.08, 4.9], [3.26, 8.75, 1.29], [5.75, 8.38, 2.1], [4.22, 0.98, 6.23], [5.64, 5.72, 3.92], [8.01, 1.06, 2.63], [8.61, 6.94, 5.87], [2.96, 4.91, 3.97], [3.79, 4.76, 1.64], [10.5, 4.61, 4.58], [8.31, 0.24, 8.79], [5.23, 5.33, 8.45], [1.62, 2.23, 8.67], [0.59, 2.85, 6.48], [5.16, 7.35, 10.24]], "Si": [[2.42, 4.32, 2.55], [1.92, 3.7, 9.34], [7.81, 0.12, 10.35], [8.65, 3.93, 8.22], [7.84, 6.31, 7.11], [5.09, 3.87, 1.34], [7.95, 5.75, 1.35], [4.1, 5.96, 4.42], [5.37, 10.27, 9.03], [3.15, 8.79, 7.93], [9.35, 9.95, 7.9], [6.3, 2.48, 9.68], [10.01, 3.53, 5.64], [10.51, 9.19, 3.48], [5.5, 6.92, 8.73], [0.25, 1.99, 7.89], [6.98, 4.87, 3.52], [1.85, 1.93, 1.17], [0.62, 8.26, 9.48], [0.07, 10.26, 0.79], [9.99, 4.71, 3.01], [7.78, 2.49, 5.45], [2.85, 9.86, 0.19], [6.86, 10.1, 6.29], [3.22, 0.07, 5.37], [2.31, 7.97, 5.22], [0.24, 5.5, 0.45], [5.38, 4.8, 6.94], [5.43, 1.68, 7.0], [6.24, 8.18, 0.59]]}}, "density": {"method": "The volume that VASP's r²SCAN+rVV10 gave after the learned potential's quench.", "known_error": "It was 4% from the measured density (root mean square) in 45 oxide glasses and dense films.", "g_per_cm3": 2.8}, "thermal_conductivity": {"method": "Calculated by the harmonic theory of Allen and Feldman, in r²SCAN+rVV10 without spin, by our plane-wave PAW DFT code. That relaxed the cell's atoms again at its volume, to 0.003 eV/Å, and found its force constants by perturbation theory, at 500 eV and Γ. They were interpolated to 4×4×4 wavevectors, with the long-ranged forces of the Born charges. A mode's diffusivity sums its couplings to the others by the heat flux, and we gave that sum's delta function a Gaussian's standard deviation of 1.6 meV, which is four spacings of the lower half of the modes. The modes have Bose–Einstein statistics, and the structure is frozen at every temperature. Anharmonicity, the long free paths of sound waves, any electrons' heat and a film's interfaces are left out.", "known_error": "It usually reads low, and it failed its check on films. For about 55 bulk oxide glasses at room temperature, it gave a median 0.8 of the measured value, and 0.65 to 1.1 for eight in ten. About a quarter of those were measured as diffusivities, which we multiplied by our own heat capacities. For 19 oxide and nitride films the median was 0.8 too, but that range was 0.5 to 1.6, and it predicted the changes between one laboratory's films no better than assuming none. In–Zn and In–Ga–Zn oxides read 0.45 to 0.75, and no oxide of Hf or Zr could be checked. Other temperatures are nearly unchecked, and the cold values can be much lower still, as Si₃N₄'s was at 100 K.", "at_300_k_w_per_m_k": 1.05, "along_x_y_and_z_at_300_k_w_per_m_k": [1.08, 1.02, 1.04], "by_temperature_w_per_m_k": {"100 K": 0.437, "150 K": 0.664, "200 K": 0.831, "250 K": 0.955, "300 K": 1.05, "400 K": 1.18, "500 K": 1.26, "600 K": 1.31}}, "dielectric_response": {"method": "Perturbation theory in r²SCAN+rVV10 by our DFT code, on a shifted 2×2×2 mesh, with the ions' part from the harmonic modes at Γ. One soft mode can dominate that part in a cell.", "known_error": "These weren't themselves checked against measurements. In 356 oxide cells both constants were a median 2% above those of a method in VASP, whose static constant erred by about 25% against measured oxides. That one was 1.6 to 1.8 times too high for five of nine films with much La or Zr, and only 0.4 to 0.6 of the four highest measured constants, those of Nb₂O₅, SrTa₂O₆, LaLuO₃ and a bismuth borate.", "electronic_dielectric_constant": 2.92, "static_dielectric_constant": 6.58, "mean_born_charges_e": {"Al": 2.79, "N": -2.13, "O": -1.8, "Si": 3.2}}, "run_times": ["r²SCAN+rVV10 relaxation, perturbation theory with a field and Allen–Feldman sums in our DFT code (100 atoms): 379 s on 16 vCPUs (AMD EPYC)."]}